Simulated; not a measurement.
{"formula": "La8Cu2In", "space_group": "C2/m", "property": "orbital make-up of the electronic states", "method": {"name": "r²SCAN, with Löwdin's projections of the states", "program": "our DFT code", "known_error": "In our tests on 61 crystals, our DFT code and VASP agreed within 0.05 eV on a centre and 1 point on a share nine times in ten, but another choice of orbitals often changes a share by 10 to 60% of itself, and typically moves a centre by 0.1 eV, or by 0.3 for an early metal's d and 0.7 for a metal's p."}, "notes": ["Our DFT code projects the states on free atoms' orbitals, made orthogonal by Löwdin's method, and our own script averages over energy, so counts and shares are approximate.", "A shell's centre is the mean energy of the middle 80% of its filled states, over all its element's atoms, and its marks are the means around their 10% and 90% points. Its count includes its share of the bonds, so a formally empty shell has one too.", "Energies are from the Fermi level, and states are counted down to −12 eV, or −17 for La 5d, In 5s and In 5p. A shell may have gaps between its marks, so its centre is a mean and needn't be a level. Weight in a distant band can pull a mark far out, and the centre too.", "Densities of states are of both spins, and are converged to about 5%, except beside narrow peaks and in dips. Those at the Fermi level are averaged over about 0.1 eV, so beside a steep edge they take in its tail.", "The rest of the states lies in shells that aren't named, such as most elements' outer s, or in no orbital, as between the atoms. Most metals' empty p shells aren't projected on, so their neighbours' counts and shares take in part of that weight.", "The d shell of La is wide enough to take in part of the neighbours' states, so its weight in the filled states and at the Fermi level can be too high.", "The f shell of La is empty in the free atom, so its count is mixed in from other states, and its weight in the filled states and at the Fermi level depends much on the projection.", "These states are calculated without spin–orbit coupling, which would split In 5p."], "structure": {"cell": {"a": 18.353, "b": 5.095, "c": 8.02, "beta": 114.72}, "sites": [["La", "4i", 0.0898, 0, 0.4684], ["La", "4i", 0.1828, 0, 0.9908], ["La", "4i", 0.3142, 0, 0.6952], ["La", "4i", 0.4589, 0, 0.2364], ["Cu", "4i", 0.3164, 0, 0.3355], ["In", "2a", 0, 0, 0]], "relaxed_in": "r²SCAN", "starting_structure": "a calculated one from the Alexandria database"}, "values": {"filled_shells": {"La 5d": {"electrons_per_atom": 2.3, "centre_eV": -1.13, "lower_mark_eV": -3.3, "upper_mark_eV": -0.2}, "La 4f": {"electrons_per_atom": 0.1, "centre_eV": -0.86, "lower_mark_eV": -3.0, "upper_mark_eV": -0.1}, "Cu 3d": {"electrons_per_atom": 9.6, "centre_eV": -3.16, "lower_mark_eV": -3.3, "upper_mark_eV": -3.0}, "In 5s": {"electrons_per_atom": 1.2, "centre_eV": -5.28, "lower_mark_eV": -5.5, "upper_mark_eV": -4.2}, "In 5p": {"electrons_per_atom": 2.1, "centre_eV": -1.28, "lower_mark_eV": -1.9, "upper_mark_eV": -0.4}}, "states_at_the_fermi_level_per_eV_per_atom": 0.8, "mean_states_per_eV_per_atom_in_ranges_from_the_fermi_level": {"−1.5 to 0 eV": 1.11, "−0.3 to 0 eV": 1.09, "0 to 0.3 eV": 0.87, "0 to 1.5 eV": 1.35}, "shares_at_the_fermi_level_percent": {"La 5d": 73, "La 4f": 8, "In 5p": 4, "Cu 3d": 2, "the rest": 13}, "states_at_the_fermi_level_per_eV_per_atom_of_its_element": {"La 5d": 0.8, "La 4f": 0.09, "Cu 3d": 0.077, "In 5s": 0.025, "In 5p": 0.38}}, "ground_state": {"method": "r²SCAN", "program": "our DFT code", "energy_above_hull_meV_per_atom": 22, "magnetic_order": "none"}, "notes_on_the_results": {"notes": ["Within 1.5 eV of the Fermi level the density of states, per eV and atom and averaged over about 0.1 eV, is highest (1.85) at the upper end of that range. Within 1.5 eV of the Fermi level it is lowest (0.75) at the lower end of that range."]}, "run_times": {"this_property": ["Our DFT code, r²SCAN single point with density of states (11 atoms, 245 k-points, 1,764-point k-mesh for the density of states): 2.1 min on 16 vCPUs (AMD EPYC)."]}}